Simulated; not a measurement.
{"formula": "CsPd2F5", "space_group": "Imma", "property": "relaxed structure and formation energy", "method": {"name": "r²SCAN", "program": "dft", "known_error": "On oxides and halides in our tests, it missed measured formation enthalpies by 0.07 eV per atom and volumes by 1% on average. Its competing phases and elements may have used any of our builds. Put on one zero, their energies agreed within 0.13 meV per atom in nine of ten, but about one magnetic run in fifty ended in another state."}, "notes": ["The hull is built from a list of measured and predicted phases of these elements, in the same method. Most of those were relaxed by a learned potential and then loosely by DFT, which in a few left the potential's cell as it was.", "In our tests the cohesive energies of 22 transition metals missed by 0.4 eV per atom on average, and a compound carries its elements' errors in proportion.", "A label such as Pd1 counts that element's sites, in the structure's order.", "The formation energy is relative to bcc Cs, fcc Pd (ferromagnetic in r²SCAN, unlike the real metal; the moments lower that metal by about 10 meV per Pd atom) and F₂ molecules.", "Our list of phases has no other structure of this formula, so none was compared.", "r²SCAN can choose the wrong magnetic order, or give one to a crystal that really has none."], "caution": "Some of these results are doubtful; see the notes after them.", "structure": {"cell": {"a": 6.47, "b": 7.925, "c": 10.732}, "sites": [["Cs", "4e", 0, 0.25, 0.6105], ["Pd", "4a", 0, 0, 0], ["Pd", "4c", 0.25, 0.25, 0.25], ["F", "4e", 0, 0.25, 0.9174], ["F", "16j", 0.2542, 0.0736, 0.1204]], "relaxed_in": "r²SCAN", "before_relaxation": {"source": "a measured one from the Crystallography Open Database", "space_group": "Imma", "cell": {"a": 6.473, "b": 7.853, "c": 10.718}, "sites": [["Cs", "4e", 0, 0.25, 0.612], ["Pd", "4a", 0, 0, 0], ["Pd", "4c", 0.25, 0.25, 0.25], ["F", "4e", 0, 0.25, 0.917], ["F", "16j", 0.25, 0.073, 0.119]]}}, "values": {"formation_energy_eV_per_atom": -1.878, "energy_above_hull_meV_per_atom": 0, "cohesive_energy_eV_per_atom": 3.54, "band_gap_eV": 0.94, "gap_is_direct": false, "least_direct_gap_eV": 0.99, "density_g_per_cm3": 5.32, "volume_Å3_per_atom": 17.2, "magnetic_order": "antiferromagnetic", "kind_of_order_is_decided_in_this_method": true, "net_moment_μB_per_formula_unit": 0.0, "dimensions_of_bonding": 3, "is_polar": false, "nearest_neighbours_Å": {"Pd–F": 1.97, "Cs–F": 3.02}, "neighbours": {"Cs": "11 F at 3.02 to 3.29 Å", "Pd1": "6 F at 2.17 Å [PdF₆ octahedron, angles 82 to 98°]", "Pd2": "4 F at 1.97 Å [PdF₄ square]", "F1": "2 Pd at 2.17 Å (132° apart) and 3 Cs (2 at 3.25 and 1 at 3.29 Å)", "F2": "2 Pd at 1.97 and 2.17 Å (127° apart) and 2 Cs at 3.02 and 3.26 Å"}, "shortest_distances_of_other_pairs_Å": {"Pd–Pd": 3.23, "Cs–Pd": 3.97}, "lowest_mixture_of_other_formulas": [{"formula": "CsPdF3", "space_group": "Pm-3m", "share_of_atoms": 0.625, "formation_energy_eV_per_atom": -2.141, "structure_is_from": "the Materials Project"}, {"formula": "PdF2", "space_group": "Pa-3", "share_of_atoms": 0.375, "formation_energy_eV_per_atom": -1.412, "structure_is_from": "the Materials Project"}], "energy_above_that_mixture_meV_per_atom": -10}, "measured": ["Measured at an unlisted temperature: a = 6.473 Å, b = 7.853 Å and c = 10.718 Å (Ruchaud et al., Zeitschrift für anorganische und allgemeine Chemie, 1995; COD 1000425). The relaxed volume is 1.0% larger. In the measured cell, the relaxed fractional coordinates put every atom within 0.04 Å of its measured place.", "The measured magnetic order is antiferromagnetic, with a weak ferromagnetic component, at 4 K, by neutron diffraction, on a powder (Ruchaud et al., Zeitschrift für Anorganische und Allgemeine Chemie, 1995).", "The measured Néel temperature is 38 K (Ruchaud et al., Zeitschrift für Anorganische und Allgemeine Chemie, 1995).", "A real order can be non-collinear, or repeat over a longer distance than any of the few arrangements that are calculated.", "Measured: volume 17.03 Å³/atom (diffraction)."], "notes_on_the_results": {"notes": ["DFT reaches this structure both by itself and after a learned potential has taken the relaxation's first steps. No distortion of lower symmetry was looked for, except any that an order of spins or orbitals brings, so the crystal may be unstable against one.", "Through its 6 F, Pd1 shares corners with 6 Pd (Pd–F–Pd 127 to 132°). Through its 4 F, Pd2 shares corners with 4 Pd (Pd–F–Pd 127°). That count leaves out Cs.", "The PdF₂ in the mixture lies 2 meV per atom below its usual form, which is in space group P4_2/mnm (COD 2310524).", "The band gap is indirect, from Γ to a point near k = (0.56, 0.39, 0.17). The least direct gap lies at Γ. Here k is in the reciprocal axes of the conventional cell.", "Without a U, the gap in r²SCAN of a compound with moments on an open d shell can be several times too narrow."]}, "run_times": {"relaxation_and_ground_state": ["r²SCAN single point, 5 runs (16 atoms): from 9 s (72 k-points, light settings) to 19 s (96 k-points, spin-polarised, light settings) on 4 vCPUs (AMD EPYC), summing to 78 s.", "r²SCAN single point, 13 runs (spin-polarised): from 6 s (16 atoms, 72 k-points, light settings) to 31 s (64 atoms, 24 k-points, light settings) on 16 vCPUs (AMD EPYC), summing to 3.5 min.", "r²SCAN relaxation, 3 runs (16 atoms, spin-polarised): from 8 s (45 k-points, 4 steps) to 19 s (72 k-points, 8 steps) on 16 vCPUs (AMD EPYC), summing to 45 s.", "r²SCAN single point with band energies, 2 runs (16 atoms, 144 k-points, spin-polarised): 12 s (bands at 20 k-points) and 35 s (bands at 166 k-points) on 16 vCPUs (AMD EPYC).", "Together these used 86 vCPU-minutes."]}}